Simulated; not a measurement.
{"film": "Cu", "face": "Cu(111)", "precursor": "[Cu(Me-amd)]2", "co_reactants": ["CH3CH2I", "H2"], "abbreviations": {"HMe-amd": "N,N'-dimethylacetamidine, C4H10N2", "Me-amd": "N,N'-dimethylacetamidinate, C4H9N2"}, "about": "A calculated cycle of thermal atomic layer deposition (ALD), in growth on one face of the film itself, so it says nothing of nucleation on another material. Its values are calculated, and use a measurement only where they say so. The precursor and the process may never have been tried, and volatility wasn't calculated. * marks an adsorbed species, (g) a gas and (s) a solid. Formulas show which atoms are joined, and no multiple bonds.", "caveat": "In rev-vdW-DF2's tests of this slab with Cl, CO and an adatom, a finer k-mesh than the energies' moved an energy of adsorption by up to 0.02 eV (1.4%), a wider cell (where the site was the same) by 0.03 eV (2.2%), and more held layers by 0.04 eV (3.0%), where the percentages are of those energies' mean size.", "series": ["Thermal ALD on Cu(111) with CH3CH2I and then H2, in which the metal's precursor changes", "Thermal ALD on Cu(111) from [Cu(Me-amd)]2, in which the co-reactant changes", "Thermal ALD from [Cu(Me-amd)]2 and CH3CH2I and then H2, in which the film or its face changes"], "conditions": "[Cu(Me-amd)]2 at 10 Pa for 2 s, then CH3CH2I at 100 Pa for 10 s, then H2 at 100 Pa for 10 s, each followed by 5 s in vacuum. Single Cu(Me-amd) units are in equilibrium with larger molecules, which are taken to land as such units with no barrier.", "method": {"slab": "The slab was cut from the crystal at rev-vdW-DF2's lattice (a = 3.608 Å), and is 6.2 Å thick, with its lowest 50% of atoms held.", "dft": "Plane-wave PAW DFT in our DFT code. Each adsorbed fragment and each step was calculated alone on a slab about 11 to 14 Å wide. Learned potentials proposed poses and paths, and rev-vdW-DF2 gave the structures and the adsorbates' harmonic vibrations. r²SCAN+rVV10, optB88-vdW and RPBE are single points on those. optB88-vdW is close kin to rev-vdW-DF2, so their agreement shows little. RPBE has no dispersion, and can leave a molecule unbound on those structures, which acts as a false barrier to its landing, so its kinetics means little for bulky precursors.", "network": "The steps were listed by rule: the loss of each ligand, the scissions of small fragments, chosen transfers of H and of ligands, and the ways to volatile products. A step outside that list may be faster. A metal complex or silane that any of our cycles doses is taken only in the pose in which it lands, even where a step makes it on the face. Some have a form that is lower by 0.2 to about 2 eV, so such a step can be far too slow. A larger ligand breaks down only by the one or two routes that a rough search with the learned potential PET-MAD found easiest, and takes H in one order. That choice matters: for one Ru precursor, adding other cycles' carbon fragments cut the growth 7 to 600 times, and the precursor's own deposition thousands of times.", "rates": "Harmonic transition-state theory, on the adsorbates' own modes less a saddle's lowest, with those under 50 cm⁻¹ raised to that, and ideal gases with their full entropy. There's no tunnelling, and equivalent paths count once. Diffusion and a molecule's landing in its adsorbed state are assumed to have no barrier. An atom joins or leaves a solid, with no barrier, as a bare adatom. On a flat face a lone one usually lies well above the solid, so the last ligand may leave more easily at a real step or island. A metal atom can also do so with one of the face's O, as at a kink, and in a further run with one halogen. Either can give etching, which may or may not be real. Where DFT's layers of a compound film's own elements, or of Al or Zn, gather into islands, atoms also pass straight between those and the solids, which can speed etching as well as growth, though a step's values are a lone adatom's. Other atoms first have to leave theirs.", "simulation": "Our own mean-field rate equations, with 15 sites a nm² and nothing fitted to measurements, ran from the clean face for up to 100 cycles. Residues can go on building up for thousands, so even a growth that isn't marked as still changing may later fall, or stop. By-products never return, one with a metal, Si or B but no C or H leaves no faster than its vapour pressure in that functional allows (where it isn't also a reactant, and the calculated solids and 100 Pa of O2 can make it up; RPBE's is often many powers of ten above the others', and can give false etching), and the face keeps its structure. In a cycle, residues stay on top and block the face, and a solid that their chemical potentials favour is only noted. The precursor was also run by itself, on the steps that all its cycles on this face share, and once more with its metal's carbides, nitrides, oxides and phosphides free to grow and one atomic layer of the film within reach. Any carbon of its own can also become graphite, with no barrier, in a third such run, and in no other. In those three its own O, and its N except on a nitride, are crowded as its other fragments are. No other solid has a surface of its own, so the model can miss the growth of an oxide that ends a real window. The cycles ended sooner only where they repeated exactly, or were very slow to integrate. Any others are marked as still changing if their deposit varied by over 5% plus 0.005 atoms a nm² in the last 30, unless they swing. A swing's mean can depend on the time steps. Bare foreign adatoms that are under 1e-20 a site name no solid, unless the face also holds islands of them, or bare carbon chains.", "crowding": "A fragment's binding weakens as in DFT's layers of it, or of one with the same two or more atoms other than H, and steeply beyond the densest, which a small cell can make too sharp for a large ligand. Any other, and NH3, is raised by the layer's spreading pressure times its van der Waals footprint, and if it's volatile by at most its binding. Any attraction in DFT's layers is left out, unless single atoms gather into islands. A gas with a calculated vapour pressure counts as volatile above 1e-4 Pa, a sharp switch that can itself start or stop the growth. Only this cycle's own layers lend their curves, so another cycle on this face may crowd the same fragment differently. A molecule that may lie on top of the layer takes almost no room, so one that evaporates slowly can pile up past a layer. A metal complex's saddle is raised as its reactants are, and any other by the mean of its two sides. There are no hydrogen bonds between unlike species, so NH3 and H2O are hindered too much. In 5678 of our rev-vdW-DF2 calculations of a fragment or a saddle in a layer of another, made after this rule was chosen, the mean rise was 0.52 eV, and 0.80 eV by this rule, whose mean error was 0.50 eV (77% of the rises' mean size). 40% of those layers were of O, CO, Cl or F, and 75% on pure metals. A full layer can jam, since a step's products need their whole size in it, which can give a false lack of growth. Growth can be very sensitive to those sizes: making one residue 7% smaller cut one cycle's a hundredfold, and giving fragments that differ only in H their own sizes, in place of one, moved some onsets by over 200 K, in several functionals alike. The model also assumes that H crowds only H, that bare metal atoms crowd only each other, that a co-reactant's own O, N, halogen, Si, B, Al or Zn species crowd only each other (but for O beside a halide or oxide precursor), and that all the rest crowd each other. In DFT's layers those groups do crowd each other. The assumption stands in for a real layer's defects and for reactions on top of it, so the groups' amounts can add up to more than a real face holds. One further run has a single group. Where a layer was calculated in two cells, and its lone fragment binds more strongly in the wider one than in the narrower, that gain is left out, as is any smaller repulsion."}, "checks_against_measurements": ["This model missed our pass mark against published processes (70% of each outcome right, and temperatures within 50 K, better than guessing their median and 75% in order). So did an earlier version, whose cases guided its changes. It ran at its own doses, on flat faces, and is fitted to no case, but wasn't built blind to any. Growth counted, self-limited or not, at any temperature that the paper tried, unless one foreign solid stayed favoured. The figures are rev-vdW-DF2's. Its new cases are too few for a pass. Of 6 processes that grew the metal, it grew it in 3, but all of those are just old cases with one more dose. In 6 that grew an oxide or a nitride, it grew no metal, but nothing else either. For 7 precursors, its temperatures of decomposition were a mean 219 K from the published ones (42% of the absolute temperature; +162 K with its sign), or 120 K (23%; +40 K) if their carbon can become graphite, against 85 K for guessing their median. Many of the published ones are only upper bounds, and one is disputed. On the old cases, which are no test of the changes, it grew the metal in 19 of the 24 that did (RPBE in 4, and rev-vdW-DF2 in 2 if every adsorbate crowds every other), and wrongly in 3 of the 11 that didn't. It was off by 78 K (16%; +58 K) in 18 lowest reported temperatures of growth, against 47 K for guessing, and by 267 K (50%; +255 K) in 8 of decomposition, or 126 K (24%; +37 K) with graphite, against 86 K. Temperatures outside 50 to 650 °C count as those ends, and without graphite 9 of the 15 precursors didn't decompose below 650 °C. Most of the processes that grew the metal burn the ligands of Ru, Rh or Ir, and none confirms the model's growth from a chloride, or of a silicide or an aluminide.", "The model also missed our pass mark on published processes for Co, Cu, Ni, Pt, W and four nitrides, with no silicide or aluminide among them. They were listed beforehand, but the model was then changed after runs on closely related cycles, and a few weren't calculated. In rev-vdW-DF2 it grew the metal in 13 of 15 that did (7 if every adsorbate crowds every other, and 4 in RPBE), though two of those were only a Cu precursor's own decomposition. The count stayed at 13 until more of nitrogen's steps were added, which made it 14, but that came after these results had been seen, so the gain is no test. It grew the metal in just 2 of 12 more that had been set aside as poorer tests. It grew a conducting nitride in 2 of 10 that did, and only from 450 °C. Of 28 that gave an oxide, another nitride or nothing, it wrongly grew the conductor in 11 (4 with that crowding), and nothing in 14. With O₂ or O₃ as the only co-reactant, all 12 processes of Co, Cu, Ni and W really gave oxides, but it gave the metal in 7. It was off by a mean 122 K (23% of the absolute temperature; +89 K with its sign) in 11 lowest reported temperatures of growth, most of all on the nitrides, against 79 K for guessing their median. In 11 temperatures of decomposition, many only bounds and none on Cu or Ni, it was off by 264 K (51%; +264 K), or 135 K (26%; +84 K) with graphite, against 66 K. Those figures count as 650 °C the 2 that didn't grow below that, and the 7 that didn't decompose (1 with graphite).", "Against the tabulated enthalpies of 26 whole reactions of 12 precursors (halides, carbonyls and RuO₄), for each molecule of precursor, the mean absolute error was 1.57 eV (47% of the mean size) in rev-vdW-DF2, 1.59 (47%) in r²SCAN+rVV10, 1.94 (57%) in optB88-vdW and 1.76 (52%) in RPBE. Every one was too far uphill in every method, so the methods' spread doesn't show this error. VASP repeated three of them in all but RPBE, and was a further 0.05 to 0.36 eV uphill (2% to 13% of the error). In rev-vdW-DF2, 93 differences between them of over 0.3 eV (5.1 on average) were 15% off, and 95% had the right sign. So rev-vdW-DF2 missed our pass mark (0.5 eV and 15%). For 3 that burn two precursors' ligands, the mean absolute error was 5.53 eV (8.9% of the mean size) in rev-vdW-DF2, 4.46 (7.1%) in r²SCAN+rVV10, 5.67 (9.1%) in optB88-vdW and 4.88 (7.8%) in RPBE. So rev-vdW-DF2 missed our pass mark (the same).", "Against 15 barriers of small molecules on Ru, Rh, Ir and NiAl, derived from measurements (three are those of functionals that match molecular beams, one of them RPBE), the mean absolute error was 0.41 eV (46% of the mean size) in rev-vdW-DF2, 0.50 (55%) in r²SCAN+rVV10, 0.35 (39%) in optB88-vdW and 0.16 (18%) in RPBE. On average rev-vdW-DF2 put the 7 from the gas 0.56 eV (77%) too low, the 5 splittings on the surface 0.29 eV (31%) too low and the 3 recombinations 0.28 eV (22%) too high. In rev-vdW-DF2, 29 differences between them of over 0.2 eV (0.87 on average) were 58% off, and 86% had the right sign. So rev-vdW-DF2 missed our pass mark (0.2 eV and 25%, with differences under 50% off and 85% right in sign). RPBE met it. Trends between faces are barely tested. No measured case had a halogen, a precursor or a large ligand, or was on Mo or a silicide.", "Against 9 binding energies of H, O and small molecules on Ru, Rh and Ir, derived from measurements, the mean absolute error was 0.33 eV (29% of the mean size) in rev-vdW-DF2, 0.49 (43%) in r²SCAN+rVV10, 0.33 (29%) in optB88-vdW and 0.29 (25%) in RPBE. In rev-vdW-DF2, all of them were too strong. RPBE's error is mostly that of NH₃ and two alkanes, which it binds too weakly or not at all. In rev-vdW-DF2, 7 differences between them of over 0.2 eV (0.61 on average) were 25% off, and 100% had the right sign. So rev-vdW-DF2 missed our pass mark (0.2 eV and 25%, with differences under 50% off and 85% right in sign). Trends between faces are barely tested. No measured case had a halogen, a precursor or a large ligand, or was on Mo or a compound."], "this_network": {"fragments": 58, "steps": {"with a saddle": 81, "with an estimated top": 5, "dropped, since a fragment of theirs falls apart by itself": 1}, "layers": 13}, "how_steps_are_given": "Each functional's list is the reaction energy and the barrier (electronic, in eV), and log10 of the rate constant per second at 200, 300 and 400 °C. All are for the bare face, and count from reactants that lie apart, so crowding changes them. A rate is the constant times each reactant's coverage, and a landing's is for one site at its dose's pressure. The bonds and the prefactor are rev-vdW-DF2's, and the prefactor goes with the electronic barrier at 300 °C. The lists of fastest steps rank only scissions, chosen transfers and desorption, and not additions or most other reverse steps, which may be faster.", "cycle": {"simulation": "rev-vdW-DF2's at 100 °C", "outcome": "self-limited growth", "its last cycle's balance for each Cu atom, to two figures, without traces but with side reactions, which an endless supply of gas can make huge": "0.5 [Cu(Me-amd)]2(g) + 0.41 H2(g) → Cu(s) + 0.93 HMe-amd(g) + 0.073 CH3NC(CH3)NCH2(g)", "route": "One closed route along that cycle's net flows, for one unit of Cu. Others run beside it, so its net reaction needn't be the balance. On balance this route takes up no CH3CH2I.", "net": {"reaction": "1/2 [Cu(Me-amd)]2(g) + 1/2 H2(g) → Cu(s) + HMe-amd(g)", "electronic energy, and free energy at 200, 300 and 400 °C with each gas at 1 bar, in eV": {"rev-vdW-DF2": [-0.7, -0.76, -0.79, -0.82], "r²SCAN+rVV10": [-0.88, -0.94, -0.98, -1.01], "optB88-vdW": [-0.63, -0.69, -0.72, -0.75], "RPBE": [-0.69, -0.76, -0.79, -0.82]}, "agreement": "The functionals agree on the sign at 300 °C, where they differ by up to 0.26 eV, or 32% of its mean size.", "by_other_methods": {"about": "Enthalpy at 298 K, partly from measurement. The gases and the solid's free atoms are in each method, in Gaussians, with rev-vdW-DF2's vibrations. The atoms condense by their elements' measured enthalpies of sublimation (CRC Handbook, 2000), and a compound forms from its elements in rev-vdW-DF2. It has no spin–orbit coupling, whose lowering of a heavy atom would put deposition further downhill. No rate or simulation uses it. Against the tabulated enthalpies of 12 reductions of gaseous halides and oxides by H₂, the mean absolute error was 0.46 eV (20% of the mean size) in ωB97M-V, 0.55 (23%) in ωB97M(2) and 0.35 (15%) in CCSD(T). So ωB97M-V missed our pass mark (0.5 eV and 15%). On the 26 reactions by which the slabs' methods were checked, the mean absolute error was 0.72 eV (21% of the mean size) in ωB97M-V, 0.85 (25%) in ωB97M(2) and 0.32 (9.4%) in CCSD(T). On the 3 that burn ligands, the mean absolute error was 1.68 eV (2.7% of the mean size) in ωB97M-V, 1.68 (2.7%) in ωB97M(2) and 0.32 (2.1%) in CCSD(T) (on the 1 that gave a value). No scored case had Rh or Ir.", "enthalpy_at_25_°C_eV": {"CCSD(T)": -0.18, "ωB97M-V": -0.65, "ωB97M(2)": -0.28}}}, "doses": [{"dose": "[Cu(Me-amd)]2", "sum": "1/2 [Cu(Me-amd)]2(g) → Cu(s) + Me-amd*", "steps": [{"step": "[Cu(Me-amd)]2(g) → 2 Cu(Me-amd)*", "times": "1/2", "rev-vdW-DF2": [-1.47, 0.0, 3.7, 3.6, 3.6], "r²SCAN+rVV10": [-2.26, 0.0, 3.7, 3.6, 3.6], "optB88-vdW": [-1.63, 0.0, 3.7, 3.6, 3.6], "RPBE": [0.97, 0.97, -12.7, -10.7, -9.3]}, {"step": "Cu(Me-amd)* → Cu* + Me-amd*", "rev-vdW-DF2": [0.08, 0.15, 11.3, 11.5, 11.7], "r²SCAN+rVV10": [0.14, 0.2, 10.7, 11.0, 11.3], "optB88-vdW": [0.07, 0.13, 11.4, 11.6, 11.8], "RPBE": [-0.04, 0.13, 11.5, 11.7, 11.9], "bonds_at_the_saddle": "Cu–N 2.87 Å", "log10_prefactor": 12.8}, {"step": "Cu* → Cu(s)", "reaction_energy_eV": {"rev-vdW-DF2": -0.81, "r²SCAN+rVV10": -0.97, "optB88-vdW": -0.76, "RPBE": -0.7}}]}, {"dose": "H2", "sum": "Me-amd* + 1/2 H2(g) → HMe-amd(g)", "steps": [{"step": "H2(g) → H2*", "times": "1/2", "rev-vdW-DF2": [-0.04, 0.0, 5.8, 5.7, 5.7], "r²SCAN+rVV10": [-0.05, 0.0, 5.8, 5.7, 5.7], "optB88-vdW": [-0.05, 0.0, 5.8, 5.7, 5.7], "RPBE": [0.02, 0.02, 5.8, 5.7, 5.7]}, {"step": "H2* → 2 H*", "times": "1/2", "rev-vdW-DF2": [-0.37, 0.55, 4.8, 5.6, 6.2], "r²SCAN+rVV10": [-0.67, 0.33, 7.1, 7.5, 7.7], "optB88-vdW": [-0.27, 0.67, 3.5, 4.6, 5.3], "RPBE": [-0.19, 0.75, 2.7, 3.9, 4.7], "bonds_at_the_saddle": "H–H 1.00 Å", "log10_prefactor": 10.4}, {"step": "Me-amd* + H* → HMe-amd*", "rev-vdW-DF2": [-0.02, 0.79, 5.1, 6.5, 7.5], "r²SCAN+rVV10": [0.19, 0.92, 3.7, 5.3, 6.5], "optB88-vdW": [-0.05, 0.83, 4.6, 6.1, 7.2], "RPBE": [-0.26, 0.82, 4.7, 6.2, 7.3], "bonds_at_the_saddle": "N–H 1.51 Å", "log10_prefactor": 13.4}, {"step": "HMe-amd* → HMe-amd(g)", "rev-vdW-DF2": [1.0, 1.0, 7.5, 9.1, 10.3], "r²SCAN+rVV10": [1.24, 1.24, 4.8, 7.0, 8.4], "optB88-vdW": [1.09, 1.09, 6.5, 8.3, 9.6], "RPBE": [-0.1, 0.0, 13.0, 13.1, 13.1], "log10_prefactor": 17.9}]}]}, "competing_reactions": {"fastest_steps_of_each_reactant_and_ligand": {"Cu(Me-amd)*": [{"step": "Cu(Me-amd)* → Cu* + Me-amd*", "values": "as above"}, {"step": "Cu(Me-amd)* + H* → Cu* + HMe-amd*", "note": "Its top is the highest of several saddles.", "rev-vdW-DF2": [0.05, 0.77, 6.0, 7.3, 8.3], "r²SCAN+rVV10": [0.33, 0.94, 4.1, 5.8, 7.0], "optB88-vdW": [0.02, 0.79, 5.6, 7.1, 8.1], "RPBE": [-0.3, 0.68, 6.8, 8.1, 8.9], "bonds_at_the_saddle": "Cu–N 1.99 Å, N–H 1.57 Å", "log10_prefactor": 14.1}, {"step": "Cu(Me-amd)* → Cu(CH3NC(CH3)NCH2)* + H*", "rev-vdW-DF2": [0.6, 1.01, 4.5, 6.0, 7.2], "r²SCAN+rVV10": [0.45, 1.03, 4.3, 5.9, 7.1], "optB88-vdW": [0.71, 1.06, 3.9, 5.6, 6.8], "RPBE": [0.49, 1.03, 4.2, 5.8, 7.0], "bonds_at_the_saddle": "C–H 1.79 Å", "log10_prefactor": 14.9}, {"step": "Cu(Me-amd)* → Cu(Me-amd)(g)", "rev-vdW-DF2": [3.0, 3.0, -11.6, -6.2, -2.5], "r²SCAN+rVV10": [3.62, 3.62, -18.2, -11.6, -7.1], "optB88-vdW": [3.09, 3.09, -12.6, -7.0, -3.2], "RPBE": [1.47, 1.47, 4.7, 7.2, 9.0], "log10_prefactor": 20.2}], "CH3CH2I*": [{"step": "CH3CH2I* → C2H5* + I*", "rev-vdW-DF2": [-0.65, 10.0, 10.6, 11.1], "r²SCAN+rVV10": [-0.97, 0.17, 13.0, 13.1, 13.1], "optB88-vdW": [-0.62, 0.43, 10.3, 10.9, 11.3], "RPBE": [-0.43, 0.51, 9.5, 10.2, 10.8], "bonds_at_the_saddle": "C–I 3.60 Å", "log10_prefactor": 14.7}, {"step": "CH3CH2I* → CH3CH2I(g)", "rev-vdW-DF2": [0.67, 0.67, 9.4, 10.5, 11.2], "r²SCAN+rVV10": [0.88, 0.88, 7.2, 8.7, 9.7], "optB88-vdW": [0.72, 0.72, 8.9, 10.1, 10.9], "RPBE": [-0.15, 0.0, 13.0, 13.1, 13.1], "log10_prefactor": 16.4}, {"step": "CH3CH2I* → CH3CHI* + H*", "rev-vdW-DF2": [0.69, 1.5, -1.7, 0.8, 2.5], "r²SCAN+rVV10": [0.49, 1.41, -0.8, 1.5, 3.2], "optB88-vdW": [0.74, 1.59, -2.7, 0.0, 1.8], "RPBE": [0.98, 1.81, -5.0, -2.0, 0.2], "bonds_at_the_saddle": "C–H 1.63 Å", "log10_prefactor": 14.0}], "H2*": [{"step": "H2* → H2(g)", "rev-vdW-DF2": [0.04, 0.04, 11.2, 11.1, 11.0], "r²SCAN+rVV10": [0.05, 0.05, 11.1, 11.1, 11.0], "optB88-vdW": [0.05, 0.05, 11.1, 11.0, 11.0], "RPBE": [-0.02, 0.0, 11.9, 11.6, 11.5], "log10_prefactor": 11.4}, {"step": "H2* → 2 H*", "values": "as above"}], "Me-amd*": [{"step": "Me-amd* → CH3NC(CH3)NCH2* + H*", "rev-vdW-DF2": [0.62, 1.21, 1.4, 3.4, 4.8], "r²SCAN+rVV10": [1.18, 1.7, 3.6, 5.0], "optB88-vdW": [0.7, 1.29, 0.6, 2.7, 4.2], "RPBE": [0.85, 1.39, -0.5, 1.8, 3.4], "bonds_at_the_saddle": "C–H 1.85 Å", "log10_prefactor": 14.0}]}, "the_precursor_alone": {"about": "One dose and purge of the precursor on the clean face at 400 °C, in rev-vdW-DF2's simulation.", "gases_given_off_less_taken_up_per_nm2": {"CH3NC(CH3)NCH2(g)": 120000, "[Cu(Me-amd)]2(g)": -120000, "HMe-amd(g)": 120000, "H2(g)": 2400, "CH3CHNCH3(g)": 78, "HCN(g)": 76, "CH3NCCH2(g)": 0.046}, "left_on_each_nm2": {"CN*": 2.0}, "one_of_its_routes": "[Cu(Me-amd)]2(g) → 2 Cu(s) + HMe-amd(g) + CH3NC(CH3)NCH2(g)", "steps": [{"step": "[Cu(Me-amd)]2(g) → 2 Cu(Me-amd)*", "values": "as above"}, {"step": "Cu(Me-amd)* → Cu* + Me-amd*", "times": "2", "values": "as above"}, {"step": "Me-amd* → CH3NC(CH3)NCH2* + H*", "values": "as above"}, {"step": "Me-amd* + H* → HMe-amd*", "values": "as above"}, {"step": "HMe-amd* → HMe-amd(g)", "values": "as above"}, {"step": "CH3NC(CH3)NCH2* → CH3NC(CH3)NCH2(g)", "rev-vdW-DF2": [1.54, 1.54, 2.7, 5.4, 7.3], "r²SCAN+rVV10": [2.03, 2.03, -2.5, 1.1, 3.6], "optB88-vdW": [1.55, 1.55, 2.6, 5.3, 7.2], "RPBE": [0.09, 0.09, 13.0, 13.1, 13.1], "log10_prefactor": 19.0}, {"step": "Cu* → Cu(s)", "times": "2", "values": "as above"}]}, "by_thermodynamics": {"about": "Each reactant's most favourable overall reaction by itself or with the film, whatever its rate, among the calculated solids and this network's gases, by rev-vdW-DF2's free energy at 300 °C.", "[Cu(Me-amd)]2": {"reaction": "[Cu(Me-amd)]2(g) → 2 Cu(s) + 7/2 C(s) + 2 N2(g) + 9/2 CH4(g)", "electronic energy, and free energy at 200, 300 and 400 °C with each gas at 1 bar, in eV": {"rev-vdW-DF2": [-3.66, -7.67, -8.4, -9.12], "r²SCAN+rVV10": [-4.01, -8.01, -8.75, -9.47], "optB88-vdW": [-3.77, -7.77, -8.5, -9.22], "RPBE": [-4.33, -8.33, -9.06, -9.79]}, "agreement": "The functionals agree on the sign at 300 °C, where they differ by up to 0.66 eV, or 8% of its mean size."}, "CH3CH2I": {"reaction": "Cu(s) + CH3CH2I(g) → CuI(s) + 3/4 C(s) + 5/4 CH4(g)", "electronic energy, and free energy at 200, 300 and 400 °C with each gas at 1 bar, in eV": {"rev-vdW-DF2": [-1.14, -1.24, -1.25, -1.26], "r²SCAN+rVV10": [-1.24, -1.33, -1.35, -1.36], "optB88-vdW": [-1.25, -1.35, -1.36, -1.37], "RPBE": [-0.77, -0.87, -0.88, -0.89]}, "agreement": "The functionals agree on the sign at 300 °C, where they differ by up to 0.48 eV, or 40% of its mean size."}, "H2": "none"}, "decomposition_in_the_gas": {"method": "Single points in Gaussian bases in our DFT code, on PBE0-D3(BJ) structures, for the single steps that a search with the learned potential OrbMol-v2 found likeliest. Saddles have transition-state theory's rates, and bonds that break without one a ceiling, from rejoining at every collision. The rates are for 10 Pa of the vapour in 100 Pa of N2, and are forward ones alone, so less is lost where the products rejoin. Surfaces, chains and routes of several steps aren't counted, and can be far faster. Against 5 measured rates of silanes' and aluminium alkyls' eliminations at high pressure, the rates were off by a mean factor of 18.1 in ωB97M-V, 19.8 in PBE0-D3(BJ) and 86.0 in r²SCAN-D4. As free-energy barriers, in ωB97M-V, 8 differences between them of over 0.2 eV (0.68 on average) were 29% off, and 100% had the right sign. So ωB97M-V missed our pass mark (tenfold, with differences under 50% off and 85% right in sign). No transition metal's rate was checked, nor the slowing at low pressure. These rates aren't in the simulation.", "[Cu(Me-amd)]2": {"fastest_at_400_°C": "Cu(Me-amd) → CuH + CH3NC(CH3)NCH2", "doubts": ["These are the rates of the route through single Cu(Me-amd) alone, and neither the vapour's rate nor a ceiling on it: at 300 °C it's mostly oligomers, which may decompose far faster by themselves."], "log10 of the calculated channels' forward rate per second at 200, 300 and 400 °C": {"ωB97M-V": [-14.0, -7.5, -3.3], "PBE0-D3(BJ)": [-16.1, -9.0, -4.3], "r²SCAN-D4": [-18.1, -10.8, -6.0], "ωB97M(2)": [-18.1, -10.6, -5.7], "CCSD(T)": [-17.8, -10.3, -5.5]}, "notes_on_the_results": {"doubts": ["The splitting of Cu2(Me-amd)2 isn't counted as decomposition. In ωB97M-V, under 0.1% of the formula units in 10 Pa are single Cu(Me-amd) at 100 °C, and under 0.1% at 400 °C. The total lacks their reactions with each other, and the oligomers' own channels."]}}, "CH3CH2I": {"fastest_at_400_°C": "CH3CH2I → C2H5 + I", "log10 of a ceiling on the calculated channels' forward rate per second at 200, 300 and 400 °C": {"ωB97M-V": [-9.1, -5.1, -2.4], "PBE0-D3(BJ)": [-9.4, -5.3, -2.5], "r²SCAN-D4": [-8.0, -4.2, -1.5], "ωB97M(2)": [-10.2, -6.0, -3.1], "CCSD(T)": [-10.0, -5.8, -3.0]}}, "H2": {"fastest_at_400_°C": "H2 → 2 H", "log10 of a ceiling on the calculated channels' forward rate per second at 200, 300 and 400 °C": {"ωB97M-V": [-39.8, -31.6, -25.8], "PBE0-D3(BJ)": [-38.0, -30.1, -24.5], "r²SCAN-D4": [-39.4, -31.3, -25.6], "ωB97M(2)": [-39.8, -31.6, -25.8], "CCSD(T)": [-40.2, -31.9, -26.1]}}}}, "simulated_growth": {"about": "Simulated every 25 °C. Growth is the metal's atoms a nm² in the last cycle, and counts from 0.15. It's unlimited, as in chemical vapour deposition, if it's over 30 or if a dose of the precursor by itself still deposits over a quarter as much after 200 to 1,900 s of it, on the shared steps, which lack any traps or routes that this cycle's add. That deposit may then still be changing, by tenfold or more. What one reactant deposits otherwise is named at about that share, and etching is a net loss of the metal. Such rates assume an endless supply of gas. Self-limited growth needn't be saturated, since the cycle may clear the residues that stop a reactant by itself. A window is where growth is self-limited, the metal's share of the deposit is within 9 at.% of the film's, the precursor doesn't go on depositing with its residues, and no foreign solid is named. One is named only if it's favoured at the end of every dose (in unlimited growth, of the precursor's), among the elements and the incomplete set of compounds, nearly all binary, that were calculated. The face also has to hold over one atom a nm² of each of its foreign elements, even if only in whole ligands, so a solid may be favoured within a window too. Of several, the one that gains most for each of its atoms is named, though another may be more stable. Wherever growth passed those tests as self-limited, up to five cycles were also run with the precursor's dose 100 times as long, and likewise with that of any co-reactant with Al or Zn. The precursor's part of a deposit is its metal, and that co-reactant's is all the rest. Unless that part was then under 4.5 atoms a nm², or under 7.5 times the usual growth, whole runs followed with the dose 10 and 100 times as long, and one that swings gives its mean. A rise from one length to the next is steep if each usual dose's length adds over 0.15 atoms a nm², and over a quarter of the usual growth. Growth doesn't count as self-limited where that part passes 45 atoms a nm² (80 for the precursor on a metal, with a co-reactant of Si or B, or with one of Al or Zn where the precursor alone deposits under 0.15) with or after a steep rise, even if it then levels off. Where the hundredfold dose gave under 45, but over 13.5 and over 22.5 times the usual growth, a dose 1,000 times as long was run too, which counts only if its own rise is steep. All those runs start from the clean face, which a longer dose can poison sooner, so a rise can be missed. The amounts are given up to 400 °C, and not for the further runs. All four functionals put every checked deposition from a halide, a carbonyl or RuO4 too far uphill, by about half of its enthalpy's mean size, so a lack of growth, or etching, may be false even where they agree.", "doubt": "As the precursor lands, a ligand already lets go of much of its hold on the metal, so its binding includes that, and its first barriers aren't those of the whole molecule. Whether a search finds such a form is partly chance, and can make similar precursors' binding differ by over 2 eV. The precursor's carbon has no sink in the model's main runs, so any that stays shuts the face, and limits the growth by assumption. A lack of deposition by the precursor alone, or a window's upper end, is therefore no sign that it's stable. In the other limit, if its carbon can also become graphite with no barrier, which may be too easy, the precursor alone first goes on depositing at 125 °C in rev-vdW-DF2. Only bare C atoms and chains become graphite, so any other fragments can jam the face, and delay that by over 100 K. Up to 400 °C the film is etched as CuI in only some functionals (375 to 400 °C in RPBE), so that may be their error. At 375 °C that gas's vapour pressure is about 1e-5 Pa in rev-vdW-DF2, 1e-8 Pa in r²SCAN+rVV10, 1e-5 Pa in optB88-vdW and 1e2 Pa in RPBE. Whether rev-vdW-DF2 has a window rests on which adsorbates are assumed to crowd each other.", "rev-vdW-DF2": {"outcomes": {"50 to 100 °C": "self-limited growth", "125 °C": "growth; the deposit rises steeply with a longer dose of [Cu(Me-amd)]2, to several layers", "150 to 375 °C": "unlimited growth", "400 to 525 °C": "unlimited growth, with solid C favoured", "550 to 650 °C": "unlimited growth"}, "°C": [100, 150, 200, 250, 300, 350, 400], "Cu in a cycle": [3.2, 15, 240, 3500, 27000, 120000, 240000], "Cu from the precursor alone, with no sink for its carbon": [0.11, 6.2, 170, 2400, 23000, 120000, 240000], "Cu from the precursor alone, if its residues can form solids, and its carbon graphite, with no barrier": [0.11, 6.2, 170, 2400, 23000, 120000, 240000], "atoms a nm² in a cycle with longer doses of [Cu(Me-amd)]2": {"100 °C": {"times as long": [1, 10, 100], "Cu": [3.2, 6.3, 37]}, "125 °C": {"times as long": [1, 10, 100], "Cu": [5.2, 27, 250]}}, "C left in broken ligands by its first dose": [0.28, 2.1, 1.2, 0.32, 0.34, 1.1, 2.0]}, "r²SCAN+rVV10": {"outcomes": {"50 °C": "self-limited growth, with solid CuI favoured", "75 °C": "self-limited growth", "100 to 375 °C": "unlimited growth", "400 to 650 °C": "unlimited growth, with solid C favoured"}, "°C": [100, 150, 200, 250, 300, 350, 400], "Cu in a cycle": [2.6, 38, 470, 6000, 40000, 170000, 240000], "Cu from the precursor alone, with no sink for its carbon": [1.7, 37, 81, 1800, 33000, 170000, 240000], "Cu from the precursor alone, if its residues can form solids, and its carbon graphite, with no barrier": [1.7, 37, 81, 1800, 33000, 170000, 240000], "C left in broken ligands by its first dose": [0.32, 1.7, 4.7, 1.5, 1.5, 2.0, 4.1]}, "optB88-vdW": {"outcomes": {"50 to 75 °C": "no growth of Cu", "100 to 400 °C": "unlimited growth", "425 to 500 °C": "unlimited growth, with solid C favoured", "525 to 650 °C": "unlimited growth"}, "°C": [100, 150, 200, 250, 300, 350, 400], "Cu in a cycle": [0.48, 4.1, 38, 640, 6000, 37000, 170000], "Cu from the precursor alone, with no sink for its carbon": [0.13, 1.8, 30, 490, 5600, 36000, 160000], "Cu from the precursor alone, if its residues can form solids, and its carbon graphite, with no barrier": [0.13, 1.8, 30, 490, 5600, 36000, 160000], "C left in broken ligands by its first dose": [0, 0.39, 0.29, 0.1, 0.036, 0.19, 0.43], "at_75_°C_where_the_cycles_give_no_growth": {"left_on_each_nm2": {"I*": 5.5, "Me-amd*": 3.5}, "most_limiting_step": "Me-amd* → CH3NC(CH3)NCH2* + H*, in the dose and purge of CH3CH2I. Its barrier on the bare face is 1.29 eV. Made ten times faster both ways, it raises the growth a few cycles later from 0.097 to 0.43, the most of 7 tried that pile up no residue. Over the last 20 of 200 more cycles the mean growth is 0.43 with that haste, and 0.097 without."}}, "RPBE": {"outcomes": {"50 to 325 °C": "no growth of Cu", "350 to 625 °C": "etching", "650 °C": "unlimited growth"}, "°C": [100, 150, 200, 250, 300, 350, 400], "Cu in a cycle": [0, 0, 0, 0, -0.039, -0.29, -1.2], "Cu from the precursor alone, with no sink for its carbon": [0, 0, 0, 0, 0, 0.012, 0.12], "Cu from the precursor alone, if its residues can form solids, and its carbon graphite, with no barrier": [0, 0, 0, 0, 0, 0.012, 0.12], "C left in broken ligands by its first dose": [0, 0, 0, 0, 0, 0, 0], "at_325_°C_where_the_cycles_give_no_growth": {"left_on_each_nm2": {"I*": 3.2}}}, "rev-vdW-DF2, if every adsorbate crowds every other": {"50 to 350 °C": "no growth of Cu", "375 to 400 °C": "unlimited growth", "425 to 525 °C": "unlimited growth, with solid C favoured", "550 to 650 °C": "unlimited growth"}, "rev-vdW-DF2, if a metal atom can join or leave the film with one halogen, as at a kink": {"50 to 100 °C": "self-limited growth", "125 °C": "growth; the deposit rises steeply with a longer dose of [Cu(Me-amd)]2, to several layers", "150 to 375 °C": "unlimited growth", "400 to 525 °C": "unlimited growth, with solid C favoured", "550 to 650 °C": "unlimited growth"}}, "one_simulated_cycle": {"about": "Cycle 100 of rev-vdW-DF2's simulation at 100 °C, on each nm². Only the largest amounts are given.", "doses": [{"dose": "[Cu(Me-amd)]2", "gases_given_off_less_taken_up": {"[Cu(Me-amd)]2(g)": -1.6, "HMe-amd(g)": 0.38, "CH3NC(CH3)NCH2(g)": 0.2, "I2(g)": 0.011}, "left_after_its_purge": {"I*": 5.7, "Me-amd*": 2.6}}, {"dose": "CH3CH2I", "gases_given_off_less_taken_up": {"HMe-amd(g)": 0.51, "CH3CH2I(g)": -0.12, "C2H4(g)": 0.12, "CH3NC(CH3)NCH2(g)": 0.038, "I2(g)": 0.026}, "left_after_its_purge": {"I*": 5.8, "Me-amd*": 1.9, "CH3NC(CH3)NC*": 0.17}}, {"dose": "H2", "gases_given_off_less_taken_up": {"HMe-amd(g)": 2.1, "H2(g)": -1.3, "I2(g)": 0.025}, "left_after_its_purge": {"I*": 5.7}}]}, "simulated_window_up_to_400_°C": {"rev-vdW-DF2": "50 to 100 °C", "r²SCAN+rVV10": "75 °C", "optB88-vdW": "none", "RPBE": "none", "agreement": "The functionals disagree on whether there is one.", "rev-vdW-DF2, if every adsorbate crowds every other": "none", "rev-vdW-DF2, if a metal atom can join or leave the film with one halogen, as at a kink": "50 to 100 °C", "what the precursor's own deposition leaves of each window if its carbon can also become graphite with no barrier": {"rev-vdW-DF2": "50 to 100 °C", "r²SCAN+rVV10": "75 °C"}, "self-limited growth, without the window's other conditions": {"rev-vdW-DF2": "50 to 100 °C", "r²SCAN+rVV10": "50 to 75 °C", "optB88-vdW": "none", "RPBE": "none"}}}